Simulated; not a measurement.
{"material": "Er₅Ga₃ on H-terminated diamond(110)", "family": "contacts to diamond", "design": {"semiconductor": "diamond", "face": "(110)", "contact": "Er5Ga3", "termination": "H"}, "name": "Er₅Ga₃ on H-terminated diamond(110)", "semiconductor": "diamond", "semiconductor_face": "(110)", "contact": "Er5Ga3", "contact_structure": "relaxed from COD 1525047", "contact_space_group": "P6_3/mcm", "spin": "none, so any magnetic order is left out", "terminating_element": "H", "segregated_element": null, "method": "Periodic cells of alternating semiconductor and contact, each with two interfaces and its own orientation of the contact, which takes the strain. The learned potential PET-MAD chose each cell's endings and arrangement. Our DFT code then relaxed all but the semiconductor's middle in r²SCAN (PAW, 480 eV). A barrier joins r²SCAN's Fermi level to the bulk's HSE06 band edges through the electrostatic potential in that middle, with spin–orbit coupling in the valence edge. It and the interface energy are means of the cell's two interfaces. The interface energy is against the bulk semiconductor and the strained contact, whose strain energy is the learned potential's, at the chemical potentials given, which are in the middle of any range that is left free, and against the pure element for any added atoms. That with no reservoir has each cell at the potentials that favour it least, of those that the two crystals allow. A relaxation has settled once its forces are under 0.12 eV/Å and the next step promises under 0.03 eV, or once they are under 0.35 eV/Å and two steps have gained under 0.03 eV.", "check_against_measurements": {"summary": "This method failed its comparison with measurements on such contacts. Against published hole barriers of 38 contacts on bare or terminated diamond, it was 0.62 eV off (root mean square), and 0.31 eV too high on average. The difference between two contacts or terminations was 0.66 eV off, which ties with the 0.67 eV of predicting none. Compounds and interface energies are unchecked. That comparison came before terminated faces were made to keep their order, and a rerun of most of those cases was no better. The calculated gap is 5.30 eV, against a measured 5.47 (as quoted by Baumann and Nemanich, Journal of Applied Physics 83, 2072, 1998). So these values are this method's, and aren't known to be a real contact's.", "properties": {}}, "known_limit": "Where our DFT code holds a lanthanide's 4f shell in the core, it uses pslibrary's PAW files with an added f projector. That projector was set by agreement with VASP, so a repeat in VASP isn't wholly independent.", "notes": ["with one cell, the barrier is that of the arrangement found, and another search could give a different one", "the 4f electrons of Er are held in the core, as for a trivalent atom", "every interface is clean and at 0 K; the search lets the outer 3 to 4 Å of each crystal mix, which for a reactive metal can take up most or all of the contact, as that may be only 11 Å thick", "the search is short and can miss the lowest arrangement, and the barriers have no image lowering or band bending", "the k-mesh is shifted to leave out the zone's centre, so states at a band's very edge aren't sampled; a negative barrier means that the Fermi level lies in the band, and its size is rough", "VASP supplied the band edges' small steps from the k-mesh to the true extrema, and the spin–orbit shift", "the learned potential was given Y in place of Er", "each face has one terminating atom for each of its outer atoms, and the search favoured arrangements that keep that layer on it under the contact"], "caution": "Some of these results are doubtful; see the notes after them.", "electron_barrier_eV": 3.96, "hole_barrier_eV": 1.34, "hse06_band_gap_eV": 5.3, "interface_energy_J_per_m2": 0.32, "interface_energy_with_no_reservoir_J_per_m2": 0.41, "values_are": "means over the cells", "cells_without_a_result": 0, "barrier_standard_error_eV": 0.14, "barrier_standard_error_is": "from the 0.14 eV by which such a contact's cells usually scatter", "chemical_potentials_against_the_elements_eV": {"C": 0.0, "Er": -0.46, "Ga": -0.77}, "cells": [{"contact_face": "(10-10)", "contact_strains_percent": [2.8, -4.0], "area_angstrom2": 53.8, "formula": "C156H24Er18Ga10", "electron_barrier_eV": 3.96, "hole_barrier_eV": 1.34, "interface_energy_J_per_m2": 0.32, "k_mesh": [4, 4, 1], "largest_force_eV_per_angstrom": 0.274, "relaxation_settled": true, "thickest_mixed_layer_angstrom": 0.0, "contact_atoms": 28, "contact_atoms_over_3.6_angstrom_from_the_semiconductors": 25, "structure_from_the_learned_potential": {"lattice_angstrom": [[5.035, 3.561, 0.0], [-5.035, 7.121, 0.0], [-1.264, 0.219, 32.709]], "species": ["Er", "Ga", "Ga", "Ga", "Ga", "Er", "Er", "Er", "Er", "H", "H", "H", "H", "H", "H", "H", "H", "H", "H", "H", "H", "C", "C", "C", "C", "C", "C", "C", "C", "C", "C", "C", "C", "C", "C", "C", "C", "C", "C", "C", "C", "C", "C", "C", "C", "C", "C", "C", "C", "C", "C", "C", "C", "C", "C", "C", "C", "C", "C", "C", "C", "C", "C", "C", "C", "C", "C", "C", "C", "C", "C", "C", "C", "C", "C", "C", "C", "C", "C", "C", "C", "C", "C", "C", "C", "C", "C", "C", "C", "C", "C", "C", "C", "C", "C", "C", "C", "C", "C", "C", "C", "C", "C", "C", "C", "C", "C", "C", "C", "C", "C", "C", "C", "C", "C", "C", "C", "C", "C", "C", "C", "C", "C", "C", "C", "C", "C", "C", "C", "C", "C", "C", "C", "C", "C", "C", "C", "C", "C", "C", "C", "C", "C", "C", "C", "C", "C", "C", "C", "C", "C", "C", "C", "C", "C", "C", "C", "C", "C", "C", "C", "C", "C", "C", "C", "C", "C", "C", "C", "C", "C", "C", "C", "C", "C", "C", "C", "H", "H", "H", "H", "H", "H", "H", "H", "H", "H", "H", "H", "Er", "Er", "Er", "Er", "Ga", "Ga", "Ga", "Ga", "Er", "Er", "Er", "Er", "Ga", "Er", "Ga", "Er", "Er", "Er", "Er"], "cartesian_positions_angstrom": [[2.648, 1.867, -13.063], [-0.195, 3.414, -12.795], [0.406, 8.018, -12.769], [-2.943, 6.804, -11.065], [2.673, 4.272, -11.054], [-0.158, 5.757, -10.924], [-2.464, 3.674, -10.873], [0.675, 2.076, -10.213], [-0.588, 9.296, -10.168], [2.517, 6.808, -7.818], [-1.261, 4.776, -7.818], [0.011, 6.801, -7.818], [3.758, 4.77, -7.825], [1.264, 4.776, -7.825], [-2.509, 6.794, -7.818], [1.275, 8.321, -7.813], [-0.02, 3.278, -7.813], [0.017, 10.4, -7.812], [2.518, 3.265, -7.811], [-1.28, 8.283, -7.799], [1.283, 1.162, -7.802], [0.003, 9.77, -6.896], [-0.004, 2.652, -6.897], [1.26, 1.803, -6.895], [-1.263, 8.924, -6.893], [-1.262, 1.799, -6.898], [2.516, 2.66, -6.891], [-3.771, 5.36, -6.89], [2.516, 6.212, -6.894], [1.259, 5.359, -6.898], [-2.514, 6.214, -6.892], [-1.256, 5.362, -6.888], [0.002, 6.212, -6.887], [-0.002, 0.007, -5.666], [-3.777, 8.009, -5.663], [-1.258, 8.008, -5.662], [3.775, 4.45, -5.667], [0.002, 3.568, -5.664], [2.516, 3.567, -5.659], [-2.517, 7.125, -5.666], [1.262, 8.007, -5.662], [0.001, 7.126, -5.664], [1.259, 4.452, -5.665], [-2.516, 3.562, -5.665], [-1.26, 4.448, -5.662], [-1.257, 8.902, -4.405], [-0.0, 9.793, -4.407], [1.258, 1.782, -4.404], [-0.0, 2.671, -4.406], [-1.258, 1.779, -4.405], [-3.778, 5.34, -4.404], [2.519, 2.67, -4.404], [0.002, 6.232, -4.406], [-2.52, 6.232, -4.406], [-1.258, 5.344, -4.403], [1.26, 5.341, -4.403], [2.519, 6.231, -4.406], [-2.518, 7.121, -3.147], [1.259, 8.011, -3.147], [2.518, 3.561, -3.147], [-3.777, 8.011, -3.147], [0.0, 3.561, -3.147], [3.777, 4.451, -3.147], [0.0, 7.121, -3.147], [-1.259, 4.451, -3.147], [0.0, 0.0, -3.147], [-1.259, 8.011, -3.147], [-2.518, 3.561, -3.147], [1.259, 4.451, -3.147], [-1.259, 8.902, -1.888], [-2.518, 6.231, -1.888], [3.777, 5.341, -1.888], [2.518, 2.67, -1.888], [1.259, 5.341, -1.888], [0.0, 2.67, -1.888], [-3.777, 5.341, -1.888], [0.0, 6.231, -1.888], [1.259, 1.78, -1.888], [0.0, 9.792, -1.888], [-1.259, 5.341, -1.888], [2.518, 6.231, -1.888], [0.0, 0.0, -0.629], [-1.259, 8.011, -0.629], [0.0, 3.561, -0.629], [3.777, 4.451, -0.629], [-2.518, 3.561, -0.629], [1.259, 4.451, -0.629], [-2.518, 7.121, -0.629], [1.259, 8.011, -0.629], [2.518, 3.561, -0.629], [1.259, 0.89, -0.629], [0.0, 7.121, -0.629], [-1.259, 4.451, -0.629], [1.259, 1.78, 0.629], [0.0, 9.792, 0.629], [1.259, 5.341, 0.629], [0.0, 2.67, 0.629], [-1.259, 5.341, 0.629], [2.518, 6.231, 0.629], [-1.259, 8.902, 0.629], [-2.518, 6.231, 0.629], [-1.259, 1.78, 0.629], [2.518, 2.67, 0.629], [-3.777, 5.341, 0.629], [0.0, 6.231, 0.629], [2.518, 3.561, 1.888], [1.259, 0.89, 1.888], [-2.518, 3.561, 1.888], [1.259, 4.451, 1.888], [0.0, 7.121, 1.888], [-1.259, 4.451, 1.888], [0.0, 0.0, 1.888], [-1.259, 8.011, 1.888], [0.0, 3.561, 1.888], [3.777, 4.451, 1.888], [-2.518, 7.121, 1.888], [1.259, 8.011, 1.888], [-1.259, 1.78, 3.147], [2.518, 2.67, 3.147], [-1.259, 5.341, 3.147], [2.518, 6.231, 3.147], [-3.777, 5.341, 3.147], [0.0, 6.231, 3.147], [1.259, 1.78, 3.147], [0.0, 9.792, 3.147], [1.259, 5.341, 3.147], [0.0, 2.67, 3.147], [-1.259, 8.902, 3.147], [-2.518, 6.231, 3.147], [-0.0, 7.12, 4.406], [1.259, 4.45, 4.404], [3.775, 4.452, 4.405], [-0.0, 3.561, 4.405], [-3.777, 8.012, 4.404], [2.518, 3.562, 4.403], [1.258, 8.013, 4.407], [-0.001, 0.003, 4.402], [-1.258, 8.011, 4.405], [-2.518, 7.123, 4.404], [-1.26, 4.45, 4.405], [-2.519, 3.56, 4.406], [1.258, 5.335, 5.664], [-0.001, 6.229, 5.663], [1.261, 1.779, 5.662], [2.52, 2.671, 5.66], [0.002, 2.67, 5.663], [-0.0, 9.798, 5.661], [2.516, 6.228, 5.663], [3.778, 5.34, 5.665], [-1.256, 8.902, 5.663], [-1.261, 5.339, 5.664], [-2.518, 6.234, 5.662], [-3.778, 5.343, 5.666], [0.002, 7.125, 6.922], [1.261, 4.444, 6.923], [-3.776, 8.009, 6.921], [2.521, 3.562, 6.921], [-2.52, 3.562, 6.921], [-2.519, 7.125, 6.922], [-1.262, 4.444, 6.92], [1.26, 8.008, 6.923], [3.779, 4.446, 6.926], [-1.259, 8.005, 6.921], [-5.032, 7.126, 6.923], [-0.001, 3.565, 6.92], [1.256, 5.356, 8.15], [-0.001, 6.206, 8.145], [-1.261, 5.36, 8.143], [-2.516, 6.215, 8.151], [2.51, 6.211, 8.148], [1.26, 1.799, 8.15], [-3.772, 5.361, 8.151], [2.52, 2.648, 8.152], [-1.262, 1.806, 8.155], [0.003, 2.651, 8.153], [0.007, 9.773, 8.15], [-1.252, 8.92, 8.154], [2.505, 6.81, 9.071], [2.503, 3.287, 9.058], [1.256, 4.776, 9.075], [1.265, 1.185, 9.065], [-1.263, 4.772, 9.076], [0.02, 3.289, 9.059], [0.006, 6.798, 9.071], [-1.235, 8.288, 9.065], [3.763, 4.731, 9.067], [1.265, 8.324, 9.074], [-2.524, 6.802, 9.076], [0.025, 10.369, 9.074], [-0.65, 2.228, 11.431], [3.127, 2.311, 11.469], [1.224, 7.844, 12.126], [-1.078, 5.764, 12.176], [-3.913, 7.245, 12.302], [1.705, 4.704, 12.307], [-1.636, 3.494, 14.022], [-1.033, 8.097, 14.049], [1.16, 2.521, 14.317], [3.942, 3.919, 14.583], [-3.055, 5.874, 15.164], [0.681, 5.921, 15.185], [1.838, 3.83, 16.985], [-1.239, 3.24, 16.977], [0.708, 0.782, 16.976], [-1.255, 8.486, 16.986], [-3.174, 5.802, 18.778], [0.56, 5.856, 18.806], [3.638, 4.242, 19.368]]}, "structure_relaxed_in_r2scan": {"lattice_angstrom": [[5.035, 3.561, 0.0], [-5.035, 7.121, 0.0], [-1.255, 0.253, 32.767]], "species": ["Er", "Ga", "Ga", "Ga", "Ga", "Er", "Er", "Er", "Er", "H", "H", "H", "H", "H", "H", "H", "H", "H", "H", "H", "H", "C", "C", "C", "C", "C", "C", "C", "C", "C", "C", "C", "C", "C", "C", "C", "C", "C", "C", "C", "C", "C", "C", "C", "C", "C", "C", "C", "C", "C", "C", "C", "C", "C", "C", "C", "C", "C", "C", "C", "C", "C", "C", "C", "C", "C", "C", "C", "C", "C", "C", "C", "C", "C", "C", "C", "C", "C", "C", "C", "C", "C", "C", "C", "C", "C", "C", "C", "C", "C", "C", "C", "C", "C", "C", "C", "C", "C", "C", "C", "C", "C", "C", "C", "C", "C", "C", "C", "C", "C", "C", "C", "C", "C", "C", "C", "C", "C", "C", "C", "C", "C", "C", "C", "C", "C", "C", "C", "C", "C", "C", "C", "C", "C", "C", "C", "C", "C", "C", "C", "C", "C", "C", "C", "C", "C", "C", "C", "C", "C", "C", "C", "C", "C", "C", "C", "C", "C", "C", "C", "C", "C", "C", "C", "C", "C", "C", "C", "C", "C", "C", "C", "C", "C", "C", "C", "C", "H", "H", "H", "H", "H", "H", "H", "H", "H", "H", "H", "H", "Er", "Er", "Er", "Er", "Ga", "Ga", "Ga", "Ga", "Er", "Er", "Er", "Er", "Ga", "Er", "Ga", "Er", "Er", "Er", "Er"], "cartesian_positions_angstrom": [[2.546, 2.045, -13.167], [-0.307, 3.322, -12.89], [0.355, 7.978, -12.882], [-2.821, 6.836, -11.199], [2.786, 4.392, -11.189], [-0.022, 5.663, -11.135], [-2.498, 3.822, -10.95], [0.616, 2.071, -10.444], [-0.586, 9.212, -10.419], [2.515, 6.799, -7.824], [-1.257, 4.778, -7.831], [0.004, 6.792, -7.827], [3.764, 4.778, -7.825], [1.262, 4.781, -7.829], [-2.509, 6.787, -7.832], [1.258, 8.335, -7.82], [-0.017, 3.255, -7.822], [0.002, 10.369, -7.818], [2.516, 3.256, -7.829], [-1.267, 8.304, -7.809], [1.272, 1.194, -7.82], [0.001, 9.77, -6.893], [-0.005, 2.651, -6.902], [1.258, 1.805, -6.902], [-1.258, 8.923, -6.896], [-1.263, 1.799, -6.897], [2.518, 2.661, -6.908], [-3.775, 5.361, -6.893], [2.515, 6.215, -6.897], [1.26, 5.356, -6.899], [-2.513, 6.214, -6.901], [-1.255, 5.356, -6.9], [0.003, 6.209, -6.899], [0.006, 0.005, -5.665], [-3.772, 8.01, -5.671], [-1.259, 8.005, -5.667], [3.778, 4.444, -5.669], [-0.002, 3.564, -5.671], [2.518, 3.561, -5.668], [-2.517, 7.124, -5.67], [1.255, 8.008, -5.666], [-0.001, 7.121, -5.669], [1.26, 4.446, -5.666], [-2.521, 3.565, -5.668], [-1.261, 4.447, -5.667], [-1.261, 8.899, -4.404], [-0.002, 9.788, -4.405], [1.257, 1.78, -4.406], [-0.001, 2.672, -4.407], [-1.258, 1.776, -4.408], [-3.776, 5.34, -4.404], [2.518, 2.67, -4.408], [0.003, 6.231, -4.403], [-2.517, 6.233, -4.408], [-1.257, 5.34, -4.405], [1.262, 5.339, -4.406], [2.521, 6.232, -4.405], [-2.518, 7.121, -3.147], [1.259, 8.011, -3.147], [2.518, 3.561, -3.147], [-3.777, 8.011, -3.147], [0.0, 3.561, -3.147], [3.777, 4.451, -3.147], [0.0, 7.121, -3.147], [-1.259, 4.451, -3.147], [0.0, 0.0, -3.147], [-1.259, 8.011, -3.147], [-2.518, 3.561, -3.147], [1.259, 4.451, -3.147], [-1.259, 8.902, -1.888], [-2.518, 6.231, -1.888], [3.777, 5.341, -1.888], [2.518, 2.67, -1.888], [1.259, 5.341, -1.888], [0.0, 2.67, -1.888], [-3.777, 5.341, -1.888], [0.0, 6.231, -1.888], [1.259, 1.78, -1.888], [0.0, 9.792, -1.888], [-1.259, 5.341, -1.888], [2.518, 6.231, -1.888], [0.0, 0.0, -0.629], [-1.259, 8.011, -0.629], [0.0, 3.561, -0.629], [3.777, 4.451, -0.629], [-2.518, 3.561, -0.629], [1.259, 4.451, -0.629], [-2.518, 7.121, -0.629], [1.259, 8.011, -0.629], [2.518, 3.561, -0.629], [1.259, 0.89, -0.629], [0.0, 7.121, -0.629], [-1.259, 4.451, -0.629], [1.259, 1.78, 0.629], [0.0, 9.792, 0.629], [1.259, 5.341, 0.629], [0.0, 2.67, 0.629], [-1.259, 5.341, 0.629], [2.518, 6.231, 0.629], [-1.259, 8.902, 0.629], [-2.518, 6.231, 0.629], [-1.259, 1.78, 0.629], [2.518, 2.67, 0.629], [-3.777, 5.341, 0.629], [0.0, 6.231, 0.629], [2.518, 3.561, 1.888], [1.259, 0.89, 1.888], [-2.518, 3.561, 1.888], [1.259, 4.451, 1.888], [0.0, 7.121, 1.888], [-1.259, 4.451, 1.888], [0.0, 0.0, 1.888], [-1.259, 8.011, 1.888], [0.0, 3.561, 1.888], [3.777, 4.451, 1.888], [-2.518, 7.121, 1.888], [1.259, 8.011, 1.888], [-1.259, 1.78, 3.147], [2.518, 2.67, 3.147], [-1.259, 5.341, 3.147], [2.518, 6.231, 3.147], [-3.777, 5.341, 3.147], [0.0, 6.231, 3.147], [1.259, 1.78, 3.147], [0.0, 9.792, 3.147], [1.259, 5.341, 3.147], [0.0, 2.67, 3.147], [-1.259, 8.902, 3.147], [-2.518, 6.231, 3.147], [-0.004, 7.123, 4.404], [1.255, 4.449, 4.406], [3.775, 4.449, 4.406], [-0.005, 3.56, 4.404], [-3.779, 8.011, 4.402], [2.515, 3.562, 4.404], [1.258, 8.009, 4.403], [-0.002, 0.0, 4.404], [-1.263, 8.011, 4.406], [-2.522, 7.123, 4.403], [-1.259, 4.452, 4.406], [-2.517, 3.562, 4.405], [1.257, 5.344, 5.661], [-0.004, 6.232, 5.661], [1.254, 1.78, 5.658], [2.513, 2.672, 5.662], [-0.003, 2.671, 5.661], [-0.003, 9.794, 5.663], [2.516, 6.236, 5.664], [3.772, 5.344, 5.662], [-1.264, 8.903, 5.664], [-1.264, 5.342, 5.662], [-2.521, 6.235, 5.662], [-3.778, 5.34, 5.661], [-0.001, 7.122, 6.924], [1.254, 4.451, 6.923], [-3.783, 8.012, 6.919], [2.513, 3.567, 6.922], [-2.524, 3.57, 6.921], [-2.526, 7.128, 6.923], [-1.265, 4.45, 6.924], [1.252, 8.011, 6.925], [3.771, 4.447, 6.921], [-1.262, 8.003, 6.922], [-5.04, 7.128, 6.922], [-0.006, 3.568, 6.92], [1.252, 5.361, 8.153], [-0.008, 6.212, 8.154], [-1.268, 5.365, 8.15], [-2.524, 6.218, 8.153], [2.508, 6.218, 8.147], [1.254, 1.796, 8.154], [-3.78, 5.363, 8.153], [2.512, 2.651, 8.153], [-1.269, 1.807, 8.146], [-0.006, 2.65, 8.148], [-0.002, 9.776, 8.15], [-1.262, 8.925, 8.147], [2.504, 6.804, 9.075], [2.498, 3.26, 9.071], [1.245, 4.79, 9.085], [1.254, 1.2, 9.073], [-1.27, 4.78, 9.077], [0.004, 3.267, 9.062], [-0.01, 6.795, 9.082], [-1.256, 8.32, 9.068], [3.763, 4.762, 9.066], [1.252, 8.34, 9.081], [-2.534, 6.801, 9.079], [0.012, 10.362, 9.075], [-0.653, 2.312, 11.652], [3.184, 2.33, 11.668], [1.263, 7.686, 12.176], [-1.228, 5.868, 12.363], [-4.035, 7.122, 12.42], [1.572, 4.677, 12.423], [-1.59, 3.55, 14.111], [-0.927, 8.207, 14.116], [1.255, 2.348, 14.395], [3.795, 4.096, 14.702], [-3.128, 5.873, 15.22], [0.641, 5.914, 15.238], [1.85, 3.746, 16.998], [-1.24, 3.327, 16.992], [0.686, 0.909, 16.995], [-1.255, 8.453, 17.001], [-3.138, 5.864, 18.754], [0.63, 5.904, 18.772], [3.771, 4.129, 19.291]]}}], "notes_on_the_results": {"notes": ["the search could add or remove atoms at the chemical potentials given, as if from a reservoir, and the interface energy includes what that gained; had the two crystals been their only source, with pure elements left over, the same cells would give 0.41 J/m², or less if those elements reacted in turn", "the learned potential has this contact's own cell up to 4% from r²SCAN's, so its choice of cells, and the strain energy that the interface energy rests on, are less sure"]}, "run_times": ["structure search with the learned potential PET-MAD (208 atoms): 1,781 s on 16 vCPUs (AMD EPYC).", "r²SCAN relaxation in our DFT code (208 atoms): 224 s on 16 vCPUs (Intel Xeon).", "r²SCAN single point in our DFT code (208 atoms): 663 s on 16 vCPUs (Intel Xeon)."]}